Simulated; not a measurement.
{"formula": "Cs2Hg3I8", "space_group": "Cm", "property": "the band gap in LAK, TASK, mTASK or HLE17, semilocal stand-ins for a hybrid", "method": {"name": "a meta-GGA made for gaps, starting from the crystal as relaxed in r²SCAN+rVV10", "program": "VASP 6.6.1", "settings": {"functional": "HLE17"}, "run_in": "HLE17", "in_general": "Each meta-GGA is self-consistent on the ground state's structure and magnetic order, without spin–orbit coupling. Against measured gaps, our mean signed errors for s–p semiconductors and for insulators over 4.5 eV were: TASK +0.1 and −0.5 eV, mTASK +0.4 and +0.5, LAK −0.2 and −2.4, HLE17 −0.3 and −1.7, and r²SCAN −0.6 and −2.5. All were low for oxides with empty d shells, and TASK averaged −0.7 in oxides and fluorides. VASP gives the levels, and our own scripts find the band edges. Any check in GPAW calls Libxc through a wrapper of our own for LAK and HLE17, and makes some of its PAW files afresh.", "caveats": ["HLE17's authors scaled its exchange and correlation empirically, partly to match semiconductors' measured band gaps, and this crystal may have been among those used."]}, "values": {"band_gap_in_HLE17_in_eV": 2.19, "excess_of_the_least_direct_gap_over_the_band_gap_in_HLE17_in_eV": 0}, "structure": {"cell": {"a": 7.37, "b": 21.858, "c": 7.665, "beta": 110.16}, "sites": [["Cs", "4b", 0, 0.1309, 0], ["Hg", "2a", 0.2257, 0, 0.5516], ["Hg", "4b", 0.3784, 0.1942, 0.6405], ["I", "2a", 0.3204, 0, 0.9272], ["I", "2a", 0.8759, 0, 0.2753], ["I", "4b", 0.0101, 0.3067, 1.0202], ["I", "4b", 0.4606, 0.3086, 0.4961], ["I", "4b", 0.4777, 0.0943, 0.4646]], "relaxed_in": "r²SCAN+rVV10", "starting_structure": "a calculated one from the Materials Project"}, "notes_on_the_results": {"notes": ["Band gap in HLE17, by VASP, on the structure that r²SCAN+rVV10 gave: 2.19 eV, direct, at Γ.", "Band gap in r²SCAN+rVV10 itself, by our DFT code in the ground state: 2.03 eV, direct, at Γ."]}, "run_times": {"this_calculation": ["VASP, HLE17 ground state and band-edge search (13 atoms, 20 k-points): 11 min on 16 vCPUs (AMD EPYC)."]}}